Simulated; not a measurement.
{"formula": "TbRe2SiC", "space_group": "Cmcm", "property": "plasma frequency and Fermi velocity", "method": {"name": "r²SCAN", "program": "Our DFT code and BoltzTraP2 26.3.1", "known_error": "In our tests on 28 metals, its plasma frequencies missed the measured ones by 13% in the median and were mostly too high, most of all in the magnets Fe and FeSn, at 1.7 and 2.6 times the measured."}, "notes": ["BoltzTraP2 interpolated the bands from 605 irreducible k-points. The sums over the Fermi surface are at 300 K, without spin–orbit coupling. The plasma frequency is Drude's, unscreened. All electrons are taken to have one mean free path λ, which isn't calculated. Correlations that make electrons heavier are left out.", "The remaining notes are on the crystal's structure and ground state.", "Tb is calculated as trivalent, with its 4f electrons held in the core, so their moment and levels are left out. Its PAW file is pslibrary's, regenerated with an added f projector that was set by agreement with VASP.", "The ground state's values with spin–orbit coupling are our DFT code's without it, plus the changes that VASP finds in r²SCAN, since our DFT code can't add it with our PAW files that hold 4f electrons in the core."], "values": {"plasma_frequency_eV": 3.33, "rms_fermi_velocity_1e5_m_per_s": 3.92, "resistivity_times_mean_free_path_1e-16_ohm_m2": 18.4, "lowest_plasma_frequency_eV": 2.43, "highest_plasma_frequency_eV": 4.55, "resistivity_times_mean_free_path_along_best_axis_1e-16_ohm_m2": 9.99, "resistivity_times_mean_free_path_along_worst_axis_1e-16_ohm_m2": 32.9}, "structure": {"cell": {"a": 3.945, "b": 10.841, "c": 7.258}, "sites": [["Tb", "4c", 0, 0.4575, 0.25], ["Re", "8f", 0, 0.174, 0.0613], ["Si", "4c", 0, 0.7349, 0.25], ["C", "4a", 0, 0, 0]], "relaxed_in": "r²SCAN", "starting_structure": "a calculated one from the Materials Project"}, "ground_state": {"method": "r²SCAN", "program": "our DFT code", "energy_above_hull_meV_per_atom": 0, "magnetic_order_without_4f_moments": "none"}, "notes_on_the_results": {"notes": ["The plasma frequency is 4.55 eV along a, 2.59 along c and 2.43 along b, with a root mean square of 3.33. On their own k-mesh, these sums have 0.43 states per eV and atom at the Fermi level.", "The resistivity times λ is 9.99 × 10⁻¹⁶ Ω m² along a, 30.5 along c and 32.9 along b, with a harmonic mean of 18.4."]}, "run_times": {"this_property": ["Our DFT code, r²SCAN single point with band energies, 5 runs (10 atoms, 300 k-points): from 7 s (bands at 102 k-points) to 15 s (bands at 320 k-points) on 16 vCPUs (AMD EPYC), summing to 60 s.", "BoltzTraP2, band interpolation and Boltzmann transport, 3 runs (10 atoms, 6 bands): from 3 s (102 irreducible k-points) to 4 s (605 irreducible k-points) on 4 vCPUs (Intel Xeon), summing to 11 s.", "Together these used 17 vCPU-minutes."]}}